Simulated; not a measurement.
{"formula": "Zr3Co2NiAl3", "space_group": "P-62m", "property": "orbital make-up of the electronic states", "method": {"name": "r²SCAN, with Löwdin's projections of the states", "program": "our DFT code", "known_error": "In our tests on 61 crystals, our DFT code and VASP agreed within 0.05 eV on a centre and 1 point on a share nine times in ten, but another choice of orbitals often changes a share by 10 to 60% of itself, and typically moves a centre by 0.1 eV, or by 0.3 for an early metal's d and 0.7 for a metal's p."}, "notes": ["Our DFT code projects the states on free atoms' orbitals, made orthogonal by Löwdin's method, and our own script averages over energy, so counts and shares are approximate.", "A shell's centre is the mean energy of the middle 80% of its filled states, over all its element's atoms, and its marks are the means around their 10% and 90% points. Its count includes its share of the bonds, so a formally empty shell has one too.", "Energies are from the Fermi level, and states are counted down to −12 eV, or −17 for Zr 4d and Al 3p. A shell may have gaps between its marks, so its centre is a mean and needn't be a level. Weight in a distant band can pull a mark far out, and the centre too.", "Densities of states are of both spins, and are converged to about 5%, except beside narrow peaks and in dips. Those at the Fermi level are averaged over about 0.1 eV, so beside a steep edge they take in its tail.", "The rest of the states lies in shells that aren't named, such as most elements' outer s, or in no orbital, as between the atoms. Most metals' empty p shells aren't projected on, so their neighbours' counts and shares take in part of that weight.", "The remaining notes are on the crystal's structure and ground state.", "r²SCAN can give a metal moments that are too large, or that the real one lacks, and can choose the wrong order."], "values": {"filled_shells": {"Zr 4d": {"electrons_per_atom": 3.1, "centre_eV": -2.19, "lower_mark_eV": -4.7, "upper_mark_eV": -0.5}, "Co 3d": {"electrons_per_atom": 7.8, "centre_eV": -2.0, "lower_mark_eV": -3.2, "upper_mark_eV": -0.9}, "Ni 3d": {"electrons_per_atom": 8.9, "centre_eV": -2.28, "lower_mark_eV": -3.5, "upper_mark_eV": -1.2}, "Al 3p": {"electrons_per_atom": 2.4, "centre_eV": -2.85, "lower_mark_eV": -6.0, "upper_mark_eV": -0.5}}, "states_at_the_fermi_level_per_eV_per_atom": 0.52, "mean_states_per_eV_per_atom_in_ranges_from_the_fermi_level": {"−1.5 to 0 eV": 0.9, "−0.3 to 0 eV": 0.64, "0 to 0.3 eV": 0.41, "0 to 1.5 eV": 0.56}, "shares_at_the_fermi_level_percent": {"Zr 4d": 37, "Co 3d": 23, "Al 3p": 22, "Ni 3d": 8, "the rest": 10}, "states_at_the_fermi_level_per_eV_per_atom_of_its_element": {"Zr 4d": 0.58, "Co 3d": 0.53, "Ni 3d": 0.38, "Al 3p": 0.35}}, "structure": {"cell": {"a": 6.966, "c": 3.37}, "sites": [["Zr", "3f", 0.411, 0, 0], ["Co", "2d", "1/3", "2/3", 0.5], ["Ni", "1a", 0, 0, 0], ["Al", "3g", 0.7504, 0, 0.5]], "relaxed_in": "r²SCAN", "starting_structure": "a calculated one from the Open Quantum Materials Database"}, "ground_state": {"method": "r²SCAN", "program": "our DFT code", "energy_above_hull_meV_per_atom": 0, "magnetic_order": "antiferromagnetic"}, "notes_on_the_results": {"notes": ["Within 1.5 eV of the Fermi level the density of states, per eV and atom and averaged over about 0.1 eV, is highest (1.70) at −1.45 eV. It stays above half of that from −2.93 to −1.07 eV, which reaches beyond those 1.5 eV. Within 1.5 eV of the Fermi level it is lowest (0.22) at +0.40 eV."]}, "run_times": {"this_property": ["Our DFT code, r²SCAN single point with density of states (9 atoms, 396 k-points, 2,299-point k-mesh for the density of states, spin-polarised): 60 s on 16 vCPUs (AMD EPYC)."]}}